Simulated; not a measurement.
{"material": "amorphous Si₃₀Te₇₀", "family": "selector and phase-change alloys", "design": {"base": "Te", "second": "Si", "second_percent": 30, "third": null, "third_percent": 0, "fourth": null, "fourth_percent": 0}, "nominal_atomic_percent": {"Si": 30.0, "Te": 70.0}, "method": "One cell of this glass, which learned potentials quenched from the melt and DFT then relaxed. One cell's values scatter about the glass's. The melts were cooled under a load, which was chosen to bring six trial glasses near their measured densities. So fast a quench leaves more disorder than a real glass has, and the composition may really crystallise or unmix. VASP then calculated the cells in r²SCAN+rVV10 at one k-point, without spin. A cell counts as relaxed if no force is over 0.15 eV/Å. A learned potential proposes how the ions follow a strain or a field, and directions in which it slides are pinned. That can leave one cell's modulus a fifth too high. The moduli are Voigt's averages, an upper bound. Neighbours are counted within 0.4 Å of the sum of their covalent radii but not across four-membered rings, and their means are over the atoms. The mean bond length averages each kind of bond's median. The formation energy is from the elements' crystals and molecules, whose runs had their own cutoff and k-meshes, with no correction. The electrons' responses are plain r²SCAN's. The spectrum is of independent electrons on a finer mesh, with the empty bands raised by HSE06's shift. Tauc's line is fitted where α is 100,000 to 400,000 per cm. The index is at 1550 nm, from that spectrum alone. The index leaves out the defects' absorption, below the Tauc gap or under 0.25 eV in r²SCAN. A nearly gapless cell's index can be a fifth from the others'.", "check_against_measurements": {"summary": "Against measurements on chalcogenide films and glasses, this method's mean error, and its root-mean-square error in a change, were: density 3% low and 4% (32 cases, and 1 with no value); Young's modulus 14% low and 20% (32 cases); index 7% high and 11% (18 cases); dielectric constant κ 4% high and 24% (8 cases, and 2 with no value); Tauc gap 22% low and 29% (27 cases). Over amorphous materials of all sorts, they were 1% high and 2% for 50 bond lengths, and 1% high and 13% for 53 coordination numbers. Between like materials the Tauc gap did no better than predicting no change. There were too few cases to judge dielectric constant κ. No formation energy or thermal conductivity was compared.", "properties": {"density": {"bar": "met", "least_change_taken_as_resolved": "10%"}, "Young's modulus": {"bar": "missed, with an error in a change of 20%, against a bar of 13% and 44% for predicting no change", "least_change_taken_as_resolved": "22%"}, "refractive index": {"bar": "missed, with an error in a change of 11%, against a bar of 3.5% and 22% for predicting no change", "least_change_taken_as_resolved": "13%"}, "mean bond length": {"bar": "missed, with an error in a change of 2.7% among films, against a bar of 2% and 22% for predicting no change", "least_change_taken_as_resolved": "4%"}, "mean coordination number": {"bar": "missed, with an error in a change of 13% (15% among films), against a bar of 10% and 69% for predicting no change", "least_change_taken_as_resolved": "17%"}}, "failed": {"Tauc gap, between like materials": "an error in a change of 29%, against a bar of 9% and 24% for predicting no change"}}, "atoms_in_the_cell": {"Si": 30, "Te": 70}, "density_g_per_cm3": 4.361, "youngs_modulus_gpa": 15.633, "mean_coordination": 2.64, "mean_bond_length_angstrom": 2.557, "formation_energy_ev_per_atom": 0.025, "bulk_modulus_gpa": 11.771, "shear_modulus_gpa": 6.113, "failures": [], "structure_from_the_learned_potential": {"cubic_cell_side_angstrom": 15.429, "positions_angstrom": {"Si": [[13.483, 11.141, 14.616], [14.785, 0.198, 10.757], [4.852, 6.293, 4.823], [0.782, 13.239, 4.576], [14.606, 0.963, 3.033], [11.752, 8.625, 1.684], [11.175, 0.054, 3.913], [9.134, 11.904, 7.542], [7.829, 14.856, 1.864], [15.158, 3.59, 9.885], [12.502, 12.863, 11.661], [5.801, 11.844, 1.097], [2.252, 10.963, 6.254], [9.088, 11.759, 9.903], [4.158, 5.046, 13.596], [3.854, 9.093, 2.875], [3.091, 9.101, 5.104], [14.762, 4.234, 1.21], [2.733, 5.221, 8.051], [15.249, 9.987, 11.576], [0.895, 3.531, 11.946], [6.522, 14.873, 7.184], [2.09, 8.922, 9.687], [14.788, 12.263, 11.789], [2.837, 5.584, 5.743], [8.734, 6.649, 0.567], [7.346, 15.358, 10.132], [11.343, 5.269, 9.206], [4.628, 2.934, 5.983], [9.102, 8.3, 9.091]], "Te": [[11.497, 13.036, 4.447], [3.162, 13.157, 5.497], [4.215, 3.208, 8.48], [5.296, 0.618, 5.281], [1.185, 7.441, 5.348], [11.974, 1.421, 5.9], [8.542, 0.659, 8.034], [11.251, 7.555, 10.249], [9.552, 2.386, 12.276], [3.598, 6.886, 9.721], [6.48, 4.402, 5.023], [6.914, 1.807, 11.776], [11.08, 3.909, 1.764], [2.243, 6.519, 14.415], [12.812, 3.98, 10.877], [15.074, 6.734, 1.521], [7.116, 12.612, 6.162], [15.02, 15.371, 5.318], [0.106, 5.773, 12.79], [13.336, 10.625, 1.64], [4.815, 1.43, 0.693], [11.481, 12.535, 13.942], [10.309, 3.674, 5.623], [15.428, 1.445, 8.691], [12.03, 5.451, 6.757], [1.216, 0.584, 1.597], [1.487, 3.312, 0.436], [9.29, 12.808, 1.739], [3.424, 3.271, 11.969], [5.326, 8.39, 6.131], [15.005, 8.81, 9.361], [8.601, 13.632, 11.519], [10.352, 0.554, 14.176], [11.391, 13.03, 7.194], [9.065, 4.23, 9.47], [13.755, 8.961, 13.327], [8.679, 4.114, 0.433], [15.217, 11.214, 5.766], [4.197, 6.651, 2.428], [9.435, 9.47, 6.866], [7.72, 9.76, 10.618], [14.263, 3.422, 3.566], [6.074, 10.269, 3.029], [0.072, 12.593, 14.184], [12.86, 3.559, 15.113], [9.819, 9.484, 3.044], [4.026, 11.18, 14.893], [6.053, 6.474, 12.601], [2.474, 3.325, 4.719], [8.683, 6.984, 3.071], [5.342, 4.096, 0.194], [5.097, 14.631, 9.257], [12.973, 7.097, 3.274], [12.582, 0.025, 1.818], [15.356, 1.426, 12.959], [3.174, 10.912, 8.579], [7.546, 0.665, 15.116], [10.85, 7.653, 14.969], [6.677, 7.791, 14.948], [2.263, 9.723, 12.074], [7.819, 11.829, 15.033], [0.752, 13.587, 10.224], [7.805, 6.314, 8.209], [5.428, 14.085, 2.261], [8.749, 0.787, 3.821], [11.575, 11.144, 10.074], [0.761, 13.152, 2.115], [2.224, 9.948, 1.152], [12.282, 15.187, 10.759], [0.187, 5.26, 8.103]]}}, "structure_relaxed_by_dft": {"cubic_cell_side_angstrom": 15.498, "positions_angstrom": {"Si": [[13.433, 11.135, 14.611], [14.737, 0.177, 10.752], [4.939, 6.321, 4.86], [1.011, 13.396, 4.502], [14.648, 0.997, 3.096], [11.814, 8.712, 1.86], [11.253, 0.019, 3.882], [9.191, 11.951, 7.554], [7.873, 15.015, 1.8], [15.165, 3.619, 9.847], [12.511, 12.903, 11.723], [5.86, 11.918, 1.093], [2.299, 10.975, 6.274], [9.107, 11.839, 9.926], [4.22, 4.948, 13.575], [3.949, 9.188, 2.954], [3.221, 9.149, 5.171], [14.74, 4.361, 1.27], [2.77, 5.188, 8.056], [15.204, 9.965, 11.597], [0.829, 3.507, 11.901], [6.644, 14.932, 7.106], [2.019, 8.773, 9.793], [14.797, 12.263, 11.791], [2.933, 5.624, 5.774], [8.8, 6.66, 0.658], [7.422, 15.442, 10.099], [11.322, 5.326, 9.219], [4.694, 2.933, 5.995], [9.018, 8.334, 9.183]], "Te": [[11.625, 13.087, 4.443], [3.222, 13.249, 5.759], [4.214, 3.147, 8.488], [5.372, 0.631, 5.233], [1.292, 7.494, 5.372], [12.029, 1.374, 5.895], [8.68, 0.586, 8.01], [11.181, 7.59, 10.313], [9.523, 2.539, 12.404], [3.616, 6.813, 9.77], [6.553, 4.41, 5.034], [6.937, 1.845, 11.689], [11.198, 3.878, 1.972], [2.092, 6.116, 14.574], [12.91, 4.19, 10.914], [15.106, 6.846, 1.647], [7.26, 12.679, 6.07], [15.118, 15.366, 5.325], [0.033, 5.763, 12.727], [13.429, 10.655, 1.572], [4.744, 1.377, 0.701], [11.508, 12.66, 14.026], [10.392, 3.659, 5.625], [15.29, 1.452, 8.664], [12.027, 5.517, 6.765], [1.421, 0.861, 2.006], [1.455, 3.515, 0.346], [9.328, 12.957, 1.669], [3.337, 3.167, 12.005], [5.413, 8.415, 6.197], [15.008, 8.59, 9.474], [8.648, 13.739, 11.53], [10.326, 0.647, 14.247], [11.509, 12.95, 7.185], [9.079, 4.21, 9.533], [13.618, 8.973, 13.283], [8.788, 4.121, 0.683], [15.452, 11.225, 5.325], [4.367, 6.753, 2.432], [9.385, 9.475, 6.947], [7.707, 9.884, 10.704], [14.391, 3.477, 3.636], [6.14, 10.393, 3.059], [0.018, 12.525, 14.201], [12.917, 3.533, 15.276], [9.852, 9.63, 3.127], [4.048, 11.155, 15.026], [5.901, 6.629, 12.639], [2.534, 3.362, 4.735], [8.716, 7.123, 3.145], [5.36, 4.046, 0.101], [5.212, 14.638, 9.167], [13.124, 7.308, 3.499], [12.719, 0.019, 1.785], [15.302, 1.427, 12.914], [2.905, 10.882, 8.707], [7.518, 0.797, 15.17], [10.969, 7.633, 15.234], [6.761, 7.784, 15.015], [2.133, 9.562, 12.203], [7.858, 11.882, 15.081], [0.638, 13.639, 10.217], [7.789, 6.316, 8.286], [5.487, 14.167, 2.26], [8.835, 0.776, 3.819], [11.579, 11.169, 10.156], [1.392, 13.51, 1.994], [2.236, 10.194, 1.374], [12.246, 15.229, 10.832], [0.22, 5.219, 8.021]]}}, "run_times": ["melt and quench on a learned NEP in LAMMPS, and an anneal on PET-MAD-S 1.6, 6 runs (100 atoms): 1,054 to 1,336 s each on 4 vCPUs (AMD EPYC).", "r²SCAN+rVV10 relaxation in VASP, 6 runs (100 atoms): 556 to 2,128 s each on 16 vCPUs (AMD EPYC, Intel Xeon).", "r²SCAN response to a field in VASP, 4 runs (100 atoms): 1,238 to 4,270 s each on 16 vCPUs (AMD EPYC, Intel Xeon).", "r²SCAN+rVV10 force constants in VASP, 4 runs (100 atoms): 522 to 951 s each on 16 vCPUs (AMD EPYC, Intel Xeon).", "r²SCAN+rVV10 elastic constants in VASP, 6 runs (100 atoms): 872 to 2,469 s each on 16 vCPUs (AMD EPYC, Intel Xeon).", "HSE06 levels in VASP, 4 runs (100 atoms): 146 to 329 s each on 16 vCPUs (AMD EPYC, Intel Xeon).", "r²SCAN optical spectrum in VASP, 4 runs (100 atoms): 663 to 1,076 s each on 16 vCPUs (AMD EPYC, Intel Xeon)."]}